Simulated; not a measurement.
{"formula": "CsCeCdSe3", "space_group": "Cmcm", "property": "the f ion's valence, multiplet and levels, and the gap that they leave", "method": {"name": "the Hubbard-I limit, starting from the crystal as relaxed in r²SCAN+rVV10", "program": "Elk 10.2.4; Quantum ESPRESSO 7.5 for the free ion's tabulated level and orbital", "run_in": "PBEsol", "as_run": ["Hubbard-I limit, from all-electron PBEsol without spin in Elk, with Ce's 4f electrons held in its core. The model omits their mixing with the bands, and their crystal field. The count is changed on every Ce at once, so a dilute one's levels may differ."], "by_quantity": ["band gap: PBEsol with Hubbard-I f levels; probably, if the other bands' is wider than in PBEsol", "effective moment of the f ion: the free ion's multiplets, at 300 K", "position of the lowest empty 4f level, valence of the f ion: Hubbard-I limit"], "in_general": "All-electron PBEsol holds the f electrons in the core. Half an electron more or fewer gives the energy to gain or lose one. The free ion's multiplets are added, scaled to the lanthanides' measured spectra and ionisation energies (NIST). Mixing, crystal field and relaxation are left out. The loss energy is within 0.4 eV of EuO's and Ce₂O₃'s measured gaps, the gain energy 1 eV under Eu₂O₃'s (arXiv:1203.6771, cond-mat/0503667). Elk gives the crystal's levels, Quantum ESPRESSO the free ion's level and orbital, and TRIQS its multiplets. Our own scripts integrate the orbital's repulsion, add these up and choose the valence.", "caveats": ["PBEsol puts the filled bands too high.", "The f level, and any gap that it sets, moves by about 0.3 eV with the size of the sphere in which the f electrons are held."]}, "notes": ["Hubbard-I limit, from all-electron PBEsol without spin in Elk, with Ce's 4f electrons held in its core. The model omits their mixing with the bands, and their crystal field. The count is changed on every Ce at once, so a dilute one's levels may differ."], "values": {"f_ion's_valence_in_the_Hubbard-I_limit": 3, "energy_to_lift_an_f_electron_into_the_empty_bands_in_the_Hubbard-I_limit_in_eV": 3.2, "energy_to_bring_an_electron_from_the_filled_bands_into_the_f_shell_in_the_Hubbard-I_limit_in_eV": 4.7, "gap_in_the_Hubbard-I_limit_where_it_is_zero_or_a_4f_level_sets_it_in_eV": "3.2 (probably, if the other bands' is wider than in PBEsol)", "PBEsol_gap_of_the_bands_other_than_f_at_the_valence_in_the_Hubbard-I_limit_in_eV": 1.8, "free_f_ion's_effective_moment_at_300_K_in_μB": 2.6}, "structure": {"cell": {"a": 4.396, "b": 15.705, "c": 11.422}, "sites": [["Cs", "4c", 0, 0.2573, 0.25], ["Ce", "4a", 0, 0, 0], ["Cd", "4c", 0, 0.5404, 0.25], ["Se", "4c", 0, 0.9396, 0.25], ["Se", "8f", 0, 0.3761, 0.5527]], "relaxed_in": "r²SCAN+rVV10", "starting_structure": "a measured one from the Crystallography Open Database"}, "notes_on_the_results": {"notes": ["Ce is trivalent here, with one 4f electron. For each Ce, it would cost 3.2 eV to lift one into the empty bands and 4.7 eV to bring one in from the filled bands.", "With trivalent Ce, the other bands have a gap of 1.8 eV, which PBEsol usually makes 1 to 2 eV too small. PBEsol puts the filled bands too high. With Eu³⁺ filling the cells of 15 hosts, the cost of gaining an electron came out 0.2 to 2 eV under the peak of its charge-transfer absorption in them (Dorenbos, J. Mater. Chem. C 11, 8129, 2023), and least so beside Ti, V or S. Since the other bands' true gap is wider, the smallest is probably that from 4f to the empty bands, here 3.2 eV.", "The cost of lifting an electron can lie well above the absorption edge where the empty bands are another cation's, and in some compounds of Ce and Pr.", "Before rounding, the two costs add up to 7.9 eV. Of that, 1.8 eV is the bands' gap, and −0.7 eV comes from Hund's rules and spin–orbit coupling. The other 6.8 eV is mostly the screened repulsion U between evenly spread 4f electrons, and partly the Fermi level's shift as the other bands fill or empty.", "The free ion's ground multiplet is ²F5/2, with g = 0.86 and a saturated moment of 2.1 μB, and the next lies 275 meV higher. Its effective moment at 300 K is 2.6 μB.", "Leaving the ion in an excited multiplet gives further strong peaks, which cost up to 2.2 eV more in inverse photoemission."], "on_the_method": {"caveats": ["Since the other bands' true gap is wider, the smallest is probably that from 4f to the empty bands, here 3.2 eV."]}}, "run_times": {"this_calculation": ["Elk, PBEsol all-electron ground state with f electrons in the core, 3 runs (12 atoms): 2.6 to 4.4 min each on 16 vCPUs (AMD EPYC), summing to 10 min."]}}